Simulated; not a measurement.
{"formula": "CaLaNS", "space_group": "R3m", "property": "electronic permittivity and Born charges", "method": {"name": "HSE06 perturbation theory, with the ions held, on the structure from r²SCAN", "program": "dft", "known_error": "In our tests of HSE06 on 19 crystals without moments, the electronic permittivity was typically 2% from the measured one, and at worst 35% too low."}, "notes": ["The indices and the reflectance, at normal incidence, hold well below the gap and above the vibrations, and the polarisability is by Clausius and Mossotti's relation. A single permittivity is a mean over directions, and the single index and the reflectance follow from the mean electronic permittivity. The principal indices are listed lowest first, and the birefringence is their spread.", "Tensors have x along a and y in the plane of a and b, and a Born tensor is that of the atom at its site's listed position, with a row for each direction of the field.", "The structure's stability wasn't tested in HSE06.", "The remaining notes are on the crystal's structure and ground state.", "The gap in r²SCAN is typically 20 to 30% too narrow, by our tests."], "values": {"electronic_permittivity": 5.83, "refractive_index": 2.42, "principal_refractive_indices": [2.339, 2.453, 2.453], "birefringence": 0.114, "reflectance_below_the_gap": 0.172, "electronic_polarisability_Å3_per_formula_unit": 12.2, "electronic_permittivity_tensor": [[6.02, 0, 0], [0, 6.02, 0], [0, 0, 5.47]], "born_charges_e": [{"site": "Ca", "mean": 2.33, "tensor": [[2.18, 0, 0], [0, 2.18, 0], [0, 0, 2.64]]}, {"site": "La", "mean": 3.8, "tensor": [[4.2, 0, 0], [0, 4.2, 0], [0, 0, 3.01]]}, {"site": "N", "mean": -3.63, "tensor": [[-3.97, 0, 0], [0, -3.97, 0], [0, 0, -2.93]]}, {"site": "S", "mean": -2.51, "tensor": [[-2.4, 0, 0], [0, -2.4, 0], [0, 0, -2.73]]}]}, "structure": {"cell": {"a": 3.855, "c": 19.351}, "sites": [["Ca", "3a", 0, 0, 0], ["La", "3a", 0, 0, 0.4754], ["N", "3a", 0, 0, 0.7494], ["S", "3a", 0, 0, 0.2471]], "relaxed_in": "r²SCAN", "starting_structure": "a calculated one from the Alexandria database"}, "ground_state": {"method": "r²SCAN", "program": "dft", "energy_above_hull_meV_per_atom": 65, "magnetic_order": "none"}, "run_times": {"this_property": ["HSE06 single point (4 atoms, 64 k-points): 8 s on 16 vCPUs (Intel Xeon).", "HSE06 DFPT permittivity and Born charges with their ground state (4 atoms, 64 k-points, further k-points of its own for the field's response): 26 s on 16 vCPUs (Intel Xeon).", "Together these used 9.1 vCPU-minutes."]}}